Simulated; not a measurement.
{"material": "amorphous SiO₂/largely crystalline HfO₂ with an oxide layer of 75% Y and 25% Mo", "family": "dipole layers between amorphous silica and largely crystalline hafnia", "design": {"dopant": "Y", "codopant": "Mo", "share": 25}, "added_cations_1e14_per_cm2": {"Mo": 1.81, "Y": 5.44}, "method": "Learned potentials made this structure. NEP89 quenched the two films, and PET-MAD relaxed them, and then, with every mass set to 25 u, melted the middle of the stack at 5000 K, held it at 3200 K for 4.5 ps, cooled it to 1400 K in 9 ps and then to 100 K, and relaxed it. r²SCAN at 500 eV (PAW, Γ point, dipole correction) then relaxed it for up to 12 steps, towards 0.12 eV/Å. Atoms tagged 0 stayed where the potentials put them, and those tagged 2 moved as one body. The undoped stacks' and crystalline oxides' values were calculated beforehand in the DFT code, with the same PAW files. A threshold shift is the vacuum step of a blank, which is the same stack with a layer of HfO₂, less this stack's.", "check_against_measurements": "This method missed its check: for six elements, differences between mean shifts were 0.32 V off, where 0.25 was allowed and predicting no change gives 0.44. That supports a large change's direction, and not its size. The other quantities are unchecked. No measured shift was compared for Mo. Measured with Y alone, in other stacks: −0.14 V for 0.1 nm of its oxide, and −0.22 V for 0.7 nm (Zheng et al., IEEE Transactions on Electron Devices, 2022).", "limits": "There is no silicon channel, gate metal or fixed charge, and the layer was put at the interface by hand. The potentials have no explicit long-range electrostatics. PET-MAD's energies favour large dipoles more than r²SCAN's do, so it probably exaggerates differences between layers. The slab's free faces can set its gap. The melt's height is fixed by an assumed volume for each oxide, which the added thickness mostly repeats.", "note": "This is one small glass. Its step scatters from glass to glass by 0.6 to 1.2 V, depending on the layer, so only the mean of many is a prediction. A state's shares are as the DFT code divides it among the atoms, and another division would give other shares.", "zero_of_the_shifts": "The blank only adds HfO₂ to HfO₂, which should shift nothing, yet its vacuum step lies 0.26 ± 0.05 V from that of the stack with no layer, for an unknown cause. So the zero of these shifts is unsure by about that much, and those from the blank were mostly more negative than the measured ones.", "threshold_shift_of_all_cells_V": {"mean": -0.419, "standard_error": 0.08, "cells": 128, "mean_from_the_stack_with_no_layer": -0.154}, "r2SCAN": {"vacuum_step_hafnia_less_silica_eV": 0.241, "slab_gap_eV": 2.119, "highest_filled_state_shares": {"O": 0.95, "Si": 0.0, "Hf": 0.05, "Y": 0.0, "Mo": 0.0}, "lowest_empty_state_shares": {"O": 0.41, "Si": 0.01, "Hf": 0.01, "Y": 0.03, "Mo": 0.55}, "threshold_shift_V": -1.761, "largest_force_left_eV_per_angstrom": 0.063, "dopants": {"Mo": {"effective_coordination_number": 4.18, "oxygen_bond_angstrom": 1.796, "share_of_its_oxygens_on_Si": 0.11, "share_of_its_oxygens_on_Hf": 0.33}, "Y": {"effective_coordination_number": 5.21, "oxygen_bond_angstrom": 2.28, "share_of_its_oxygens_on_Si": 0.46, "share_of_its_oxygens_on_Hf": 0.42}}, "Si_O_Si_bridges": 42, "oxygens_on_one_Si": 11, "O_O_bonds": 0}, "structure_from_the_learned_potentials": {"cell_angstrom": [10.5, 10.5, 30.0], "elements": "O Si O Si O O O Si O O Si Si O O Si Si O Si O Si O O O O O O Si O O Si Si O Si O O O O O O O O O Si O Si Si Si Si O O O O O O O O Si Si O O O O Si Si O O Si O O O O Si O O Hf O Hf O O O O O O O Hf Hf O Hf O O O O O O O O O O O Hf O Hf O O O Hf Hf O Hf O Hf O O O O Hf O O O O O Hf Hf Hf O Hf O Hf O O O O O Hf Hf O Hf Hf Hf O Hf O Hf O Y O Mo O O O O O Y O Y O Y Y O Mo O O Y O O O O", "tags": "10011010111001110001011000111001110010000001100101111000100010110011111012112111111111122212211122222221211122212221212122211111222121122221112211111111111111111111111", "positions_angstrom": [[5.625, 0.81, 11.872], [8.084, 5.656, 6.774], [2.458, 1.23, 7.97], [0.546, 1.373, 12.26], [4.212, 6.078, 10.071], [4.621, 7.228, 5.679], [2.435, 3.06, 10.033], [8.967, 0.831, 7.358], [6.106, 6.108, 12.115], [5.417, 8.162, 10.557], [2.781, 3.322, 11.604], [7.81, 8.662, 6.975], [7.625, 8.585, 8.609], [8.374, 7.034, 10.63], [2.216, 6.42, 12.287], [6.414, 9.02, 9.665], [8.011, 5.58, 8.402], [2.859, 3.557, 5.941], [8.404, 7.239, 6.447], [8.643, 8.384, 11.455], [5.014, 1.647, 7.417], [8.793, 8.014, 13.001], [9.7, 2.417, 12.19], [6.356, 9.006, 6.344], [0.539, 3.223, 8.139], [4.599, 8.04, 8.142], [5.773, 2.361, 11.377], [9.088, 4.521, 10.538], [5.932, 8.987, 13.425], [5.016, 5.669, 6.093], [3.93, 6.607, 8.569], [7.335, 9.472, 11.12], [1.237, 7.383, 9.413], [2.354, 4.816, 12.041], [9.648, 1.973, 6.41], [4.716, 5.544, 7.671], [0.82, 0.814, 10.728], [10.43, 6.488, 9.126], [6.643, 5.344, 6.009], [5.637, 10.237, 8.932], [2.336, 6.854, 8.326], [2.965, 3.714, 7.552], [6.07, 1.26, 8.564], [7.186, 3.005, 11.959], [4.909, 6.822, 11.361], [10.417, 3.417, 6.62], [4.815, 8.59, 6.613], [0.572, 1.969, 16.278], [9.85, 0.458, 8.653], [9.786, 9.324, 10.924], [7.61, 0.408, 13.528], [1.883, 2.295, 12.493], [1.582, 7.126, 10.956], [3.967, 4.629, 5.346], [7.546, 1.38, 7.916], [0.984, 8.976, 9.218], [6.551, 10.178, 12.579], [3.644, 0.997, 6.828], [3.87, 9.921, 6.398], [9.304, 4.615, 6.389], [4.408, 3.125, 11.777], [1.226, 3.705, 5.637], [9.007, 5.891, 9.648], [8.728, 3.72, 11.894], [8.76, 9.914, 6.57], [3.258, 1.998, 5.581], [0.125, 10.183, 9.831], [7.237, 7.57, 15.711], [5.954, 2.299, 9.776], [8.719, 4.609, 13.243], [0.292, 0.18, 13.292], [2.073, 2.758, 8.505], [4.201, 6.055, 15.673], [3.302, 9.179, 22.832], [8.432, 3.963, 19.287], [8.65, 2.776, 20.98], [1.55, 8.065, 23.118], [1.7, 9.351, 17.099], [4.288, 10.16, 19.914], [1.619, 2.64, 20.962], [9.185, 0.328, 19.496], [7.104, 2.509, 18.626], [10.202, 1.002, 17.222], [1.626, 5.529, 17.537], [3.189, 1.187, 20.489], [3.116, 6.562, 20.492], [3.77, 3.459, 14.644], [10.301, 0.152, 24.22], [8.55, 4.25, 24.646], [5.048, 4.249, 24.654], [8.836, 5.546, 20.409], [8.552, 1.444, 24.595], [1.553, 9.504, 24.644], [5.104, 7.551, 20.787], [3.694, 4.819, 19.607], [1.31, 5.478, 20.22], [10.3, 9.18, 22.831], [8.549, 9.502, 24.646], [5.05, 6.692, 24.597], [3.302, 5.399, 24.222], [10.298, 1.402, 22.636], [3.302, 0.149, 24.223], [1.547, 6.693, 24.589], [6.896, 7.569, 18.707], [1.546, 1.445, 24.593], [10.301, 1.68, 20.535], [10.35, 6.9, 20.531], [7.461, 1.211, 16.016], [6.801, 0.15, 24.223], [3.303, 3.93, 22.832], [8.549, 2.814, 23.12], [1.294, 0.292, 19.8], [6.796, 3.93, 22.833], [3.302, 1.403, 22.641], [5.051, 9.5, 24.65], [1.84, 3.922, 18.914], [6.795, 6.653, 22.641], [4.97, 3.709, 17.181], [6.798, 9.181, 22.831], [1.604, 7.892, 21.014], [10.3, 6.652, 22.636], [8.549, 8.065, 23.12], [6.799, 5.398, 24.225], [0.172, 9.789, 18.376], [10.196, 7.83, 18.732], [8.533, 7.406, 17.237], [8.841, 5.252, 17.552], [5.088, 8.782, 18.834], [1.553, 4.251, 24.646], [3.302, 6.653, 22.639], [5.054, 1.443, 24.599], [6.532, 4.331, 14.811], [8.552, 6.691, 24.59], [5.16, 3.401, 19.248], [7.028, 6.671, 20.525], [10.302, 3.928, 22.831], [5.05, 8.062, 23.122], [1.552, 2.814, 23.119], [10.301, 5.399, 24.22], [10.343, 3.198, 19.101], [7.905, 0.752, 17.896], [8.557, 7.93, 21.047], [5.05, 2.812, 23.123], [6.799, 1.404, 22.639], [0.021, 4.936, 16.194], [10.049, 2.789, 15.292], [3.035, 10.189, 15.769], [4.465, 0.513, 15.181], [1.789, 1.045, 15.624], [1.281, 6.785, 13.537], [3.47, 7.509, 18.75], [3.279, 2.374, 18.863], [7.32, 6.343, 13.808], [3.703, 7.076, 12.415], [8.06, 2.402, 14.376], [4.246, 9.016, 16.757], [0.198, 8.562, 14.13], [2.633, 7.243, 16.798], [6.506, 4.835, 19.757], [4.847, 4.392, 15.554], [8.832, 9.402, 17.187], [4.845, 2.456, 20.947], [6.415, 9.714, 15.531], [1.348, 3.182, 16.989], [10.098, 7.127, 15.819], [2.508, 9.024, 14.588], [6.311, 10.12, 17.88]]}, "structure_after_r2SCAN": {"cell_angstrom": [10.5, 10.5, 30.0], "elements": "O Si O Si O O O Si O O Si Si O O Si Si O Si O Si O O O O O O Si O O Si Si O Si O O O O O O O O O Si O Si Si Si Si O O O O O O O O Si Si O O O O Si Si O O Si O O O O Si O O Hf O Hf O O O O O O O Hf Hf O Hf O O O O O O O O O O O Hf O Hf O O O Hf Hf O Hf O Hf O O O O Hf O O O O O Hf Hf Hf O Hf O Hf O O O O O Hf Hf O Hf Hf Hf O Hf O Hf O Y O Mo O O O O O Y O Y O Y Y O Mo O O Y O O O O", "tags": "10011010111001110001011000111001110010000001100101111000100010110011111012112111111111122212211122222221211122212221212122211111222121122221112211111111111111111111111", "positions_angstrom": [[5.67, 0.825, 11.851], [8.084, 5.656, 6.774], [2.458, 1.23, 7.97], [0.561, 1.458, 12.223], [4.234, 6.097, 10.065], [4.621, 7.228, 5.679], [2.468, 3.056, 10.017], [8.967, 0.831, 7.358], [6.138, 6.133, 12.086], [5.428, 8.192, 10.556], [2.829, 3.338, 11.583], [7.81, 8.662, 6.975], [7.625, 8.585, 8.609], [8.383, 7.069, 10.603], [2.253, 6.416, 12.277], [6.434, 9.038, 9.674], [8.011, 5.58, 8.402], [2.859, 3.557, 5.941], [8.404, 7.239, 6.447], [8.677, 8.409, 11.436], [5.014, 1.647, 7.417], [8.882, 8.042, 12.967], [9.73, 2.503, 12.141], [6.356, 9.006, 6.344], [0.539, 3.223, 8.139], [4.599, 8.04, 8.142], [5.812, 2.378, 11.367], [9.108, 4.53, 10.469], [6.085, 8.981, 13.398], [5.016, 5.669, 6.093], [3.93, 6.607, 8.569], [7.377, 9.5, 11.092], [1.237, 7.384, 9.42], [2.392, 4.836, 11.964], [9.648, 1.973, 6.41], [4.716, 5.544, 7.671], [0.833, 0.86, 10.7], [10.43, 6.488, 9.126], [6.643, 5.344, 6.009], [5.637, 10.237, 8.932], [2.336, 6.854, 8.326], [2.965, 3.714, 7.552], [6.07, 1.26, 8.564], [7.214, 3.054, 11.92], [4.937, 6.843, 11.352], [10.417, 3.417, 6.62], [4.815, 8.59, 6.613], [0.816, 2.227, 16.08], [9.85, 0.458, 8.653], [9.824, 9.359, 10.932], [7.673, 0.5, 13.482], [1.916, 2.335, 12.468], [1.577, 7.153, 10.973], [3.967, 4.629, 5.346], [7.546, 1.38, 7.916], [0.984, 8.976, 9.218], [6.62, 10.224, 12.572], [3.644, 0.997, 6.828], [3.87, 9.921, 6.398], [9.304, 4.615, 6.389], [4.444, 3.138, 11.757], [1.226, 3.705, 5.637], [9.004, 5.915, 9.637], [8.738, 3.798, 11.849], [8.76, 9.914, 6.57], [3.258, 1.998, 5.581], [0.149, 10.206, 9.827], [7.527, 7.786, 15.633], [5.968, 2.31, 9.761], [8.75, 4.737, 13.15], [0.293, 0.299, 13.277], [2.073, 2.758, 8.505], [4.525, 6.381, 15.488], [3.595, 9.503, 22.663], [8.72, 4.255, 19.076], [8.939, 3.117, 20.796], [1.843, 8.389, 22.948], [2.031, 9.707, 16.999], [4.498, 10.43, 19.772], [1.903, 2.964, 20.8], [9.472, 0.643, 19.359], [7.362, 2.813, 18.436], [10.479, 1.252, 17.039], [1.948, 5.778, 17.284], [3.452, 1.498, 20.336], [3.386, 6.834, 20.339], [3.748, 3.815, 14.521], [10.594, 0.476, 24.051], [8.842, 4.574, 24.477], [5.341, 4.573, 24.485], [9.129, 5.873, 20.141], [8.845, 1.768, 24.426], [1.846, 9.828, 24.475], [5.383, 7.856, 20.614], [3.974, 5.106, 19.451], [1.586, 5.786, 19.992], [10.593, 9.503, 22.662], [8.842, 9.825, 24.477], [5.343, 7.016, 24.428], [3.595, 5.723, 24.053], [10.59, 1.726, 22.467], [3.595, 0.472, 24.054], [1.84, 7.017, 24.42], [7.176, 7.835, 18.552], [1.839, 1.769, 24.424], [10.588, 2.013, 20.379], [10.644, 7.208, 20.371], [7.661, 1.386, 15.938], [7.094, 0.474, 24.054], [3.596, 4.254, 22.662], [8.842, 3.138, 22.951], [1.565, 0.612, 19.65], [7.089, 4.254, 22.664], [3.595, 1.726, 22.471], [5.344, 9.824, 24.481], [2.121, 4.212, 18.706], [7.088, 6.977, 22.472], [5.069, 3.976, 17.036], [7.091, 9.505, 22.661], [1.895, 8.19, 20.845], [10.593, 6.976, 22.467], [8.842, 8.389, 22.951], [7.092, 5.722, 24.055], [0.448, 10.107, 18.242], [10.522, 8.132, 18.572], [8.832, 7.661, 17.158], [9.16, 5.503, 17.314], [5.316, 9.033, 18.744], [1.846, 4.575, 24.477], [3.595, 6.977, 22.47], [5.347, 1.767, 24.43], [6.602, 4.436, 14.685], [8.845, 7.014, 24.421], [5.443, 3.7, 19.092], [7.326, 6.955, 20.368], [10.594, 4.252, 22.662], [5.343, 8.386, 22.952], [1.845, 3.138, 22.95], [10.594, 5.723, 24.05], [10.634, 3.486, 18.919], [8.124, 0.988, 17.824], [8.85, 8.23, 20.872], [5.342, 3.136, 22.954], [7.092, 1.728, 22.47], [0.354, 5.221, 15.905], [10.27, 3.022, 15.098], [3.234, 10.422, 15.561], [4.681, 0.673, 14.909], [2.031, 1.312, 15.397], [1.354, 6.726, 13.567], [3.717, 7.767, 18.584], [3.542, 2.655, 18.701], [7.324, 6.509, 13.809], [3.723, 7.101, 12.392], [8.227, 2.534, 14.323], [4.511, 9.292, 16.576], [0.343, 8.668, 14.012], [2.877, 7.557, 16.628], [6.793, 5.121, 19.597], [4.934, 4.641, 15.413], [9.055, 9.671, 17.108], [5.134, 2.751, 20.771], [6.596, 9.888, 15.514], [1.583, 3.444, 16.786], [10.437, 7.466, 15.77], [2.636, 9.185, 14.457], [6.53, 10.384, 17.823]]}, "run_times": ["melt and quench of 2 cells with the learned potential PET-MAD, 64 runs (167 atoms): 3,238 to 5,527 s each on 4 vCPUs (AMD EPYC, Intel Xeon).", "r²SCAN relaxation, 128 runs (167 atoms): 131 to 953 s each on 16 vCPUs (AMD EPYC, Intel Xeon).", "HSE06 single point, 4 runs (167 atoms): 482 to 805 s each on 16 vCPUs (AMD EPYC, Intel Xeon)."]}